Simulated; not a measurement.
{"formula": "BiGaS3", "space_group": "Ama2", "property": "Pockels effect", "method": {"name": "r²SCAN perturbation theory for χ⁽²⁾, the Raman tensors and the Born charges, and r²SCAN+rVV10 finite displacements for the vibrations at Γ, in a clamped cell at 0 K and at low optical frequency", "program": "The DFT code, with our own scripts for combining those by Veithen, Gonze and Ghosez's formula", "known_error": "In our tests on ten bulk crystals with gaps over 1.5 eV in r²SCAN, a main entry was typically 16% from the measured one and 0.6 to 1.3 times it, but three or four times off against films of AlN and GaN, and other entries were rougher."}, "notes": ["r is in Voigt's notation, with x, y and z along a, b and c. Symmetry gives the entries that aren't listed, and all change sign in the inverted crystal.", "Each largest value is over all polarisations of the light and directions of the field. The field's sense, which isn't given, is the one that makes r positive, and its parts' signs follow that.", "A field E changes the refractive index n by −n³rE/2.", "A direction in square brackets is a lattice vector's.", "If spin–orbit coupling, which this response leaves out, makes the real gap narrower than r²SCAN's is without it, the electrons' response is probably larger.", "Where a cation has a lone pair, as Pb, Bi and Sn can, r²SCAN can greatly overstate the polar distortion, as it did in PbTiO₃ and Sn₂P₂S₆.", "The tests that give the known error had no compound of Bi.", "The remaining notes are on the crystal's structure and ground state.", "Without spin–orbit coupling, the gap in r²SCAN+rVV10 of a compound of Pb, Bi or Po can be far wider than the real one, as it is in PbTe and Bi₂Te₃.", "With spin–orbit coupling a gap in r²SCAN+rVV10 is usually too narrow, so it needn't be nearer the real one than the gap without."], "caution": "The crystal's structure or ground state is in some doubt; see the notes after the results.", "structure": {"cell": {"a": 3.872, "b": 21.377, "c": 6.173}, "sites": [["Bi", "4b", 0.25, 0.1625, 0], ["Ga", "4b", 0.25, 0.3874, 0.0495], ["S", "4b", 0.25, 0.0693, 0.7074], ["S", "4b", 0.25, 0.2904, 0.2044], ["S", "4b", 0.25, 0.4103, 0.6973]], "relaxed_in": "r²SCAN+rVV10", "starting_structure": "a calculated one from the Alexandria database"}, "values": {"largest_r_pm_per_V": 3.68, "largest_n3r_pm_per_V": 51.6, "largest_n3r_over_the_permittivity_along_the_field_pm_per_V": 5.97, "of_the_largest_r": {"light_polarised": "along [011]", "field": "at θ = 22° from z and φ = 90° from x", "electrons_part_pm_per_V": 1.79, "ions_part_pm_per_V": 1.89, "clamped_permittivity_along_the_field": 14.5, "vibrations_that_give_most": [{"frequency_cm-1": 199, "part_pm_per_V": 3.57, "kinetic_energy": "83% on S and 15% on Bi"}, {"frequency_cm-1": 79, "part_pm_per_V": -2.09, "kinetic_energy": "64% on Ga and 31% on S"}, {"frequency_cm-1": 269, "part_pm_per_V": 1.67, "kinetic_energy": "79% on S and 17% on Ga"}]}, "of_the_largest_n3r": {"light_polarised": "at θ = 52° from z and φ = 90° from x", "field": "at θ = 45° from z and φ = 90° from x", "refractive_index": 2.458, "r_pm_per_V": 3.47, "electrons_part_pm_per_V": 1.57, "ions_part_pm_per_V": 1.91, "vibrations_that_give_most": [{"frequency_cm-1": 199, "part_pm_per_V": 1.74, "kinetic_energy": "83% on S and 15% on Bi"}, {"frequency_cm-1": 79, "part_pm_per_V": -1.03, "kinetic_energy": "64% on Ga and 31% on S"}]}, "of_the_largest_n3r_over_the_permittivity": {"light_polarised": "at θ = 42° from z and φ = 90° from x", "field": "at θ = 78° from z and φ = 90° from x", "refractive_index": 2.514, "r_pm_per_V": 2.88, "electrons_part_pm_per_V": 1.44, "ions_part_pm_per_V": 1.43, "clamped_permittivity_along_the_field": 7.65, "vibrations_that_give_most": [{"frequency_cm-1": 216, "part_pm_per_V": 0.47, "kinetic_energy": "95% on S"}, {"frequency_cm-1": 199, "part_pm_per_V": 0.37, "kinetic_energy": "83% on S and 15% on Bi"}]}, "r_pm_per_V": {"r23": -3.66, "r42": -2.54, "r51": 1.45, "r33": -0.51, "r13": -0.27}, "electrons_parts_pm_per_V": {"r23": -1.83, "r42": -1.39, "r51": -0.97, "r33": 0.68, "r13": -0.89}, "ions_parts_pm_per_V": {"r23": -1.84, "r42": -1.15, "r51": 2.41, "r33": -1.19, "r13": 0.62}, "refractive_indices_for_light_polarised": {"along a": 2.799, "along b": 2.342, "along c": 2.684}}, "ground_state": {"method": "r²SCAN+rVV10", "program": "dft", "energy_above_hull_meV_per_atom": 43, "magnetic_order": "none"}, "notes_on_the_results": {"notes": ["The electrons' response keeps r²SCAN's own gap, which is about 2.0 eV on its k-mesh, though a mesh can miss the band edges. The cell is clamped, as above its acoustic resonances, so the part that a piezoelectric strain adds is left out.", "The remaining notes are on the crystal's structure and ground state.", "In a separate calculation of its elastic constants at 0 K, a strain lowered the structure's energy, so it came out mechanically unstable. These values are for it undistorted.", "Learned potentials relaxed some other structures of this formula and put them higher, and DFT didn't calculate them, so one may still be lower."]}, "run_times": {"this_property": ["r²SCAN DFPT Raman tensors and χ⁽²⁾ with their ground state (10 atoms, 96 k-points, 360-point k-mesh for the density and further k-points of its own for the field's response): 3.3 min on 16 vCPUs (AMD EPYC).", "r²SCAN+rVV10 finite-difference Γ-point phonons with their ground state (10 atoms, 60 k-points): 64 s on 16 vCPUs (AMD EPYC).", "r²SCAN DFPT permittivity and Born charges with their ground state (10 atoms, 60 k-points, further k-points of its own for the field's response): 22 s on 16 vCPUs (AMD EPYC).", "Together these used 76 vCPU-minutes."]}}